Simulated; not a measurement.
{"material": "amorphous SiO₂/largely crystalline HfO₂ with an oxide layer of 50% Nb and 50% Sc, at 10.9×10¹⁴ cations/cm²", "family": "thinner and thicker dipole layers between amorphous silica and largely crystalline hafnia", "design": {"dopant": "Nb", "codopant": "Sc", "share": 50, "cations": 12}, "added_cations_1e14_per_cm2": {"Nb": 5.44, "Sc": 5.44}, "method": "Learned potentials made this structure. NEP89 quenched the two films, and PET-MAD relaxed them, and then, with every mass set to 25 u, melted the middle of the stack at 5000 K, held it at 3200 K for 4.5 ps, cooled it to 1400 K in 9 ps and then to 100 K, and relaxed it. r²SCAN at 500 eV (PAW, Γ point, dipole correction) then relaxed it for up to 12 steps, towards 0.12 eV/Å. Atoms tagged 0 stayed where the potentials put them, and those tagged 2 moved as one body. The undoped stacks' and crystalline oxides' values were calculated beforehand in the DFT code, with the same PAW files. A threshold shift is the vacuum step of a blank, which is the same stack with a layer of HfO₂, less this stack's. The blank's layer has as many cations as this one. What HSE06 adds to the blank is taken from a blank with eight. No cell was tested for whether bonds still join the silica to the hafnia.", "check_against_measurements": "At this dose the method failed its check. With La, Al and Y, mean shifts from the blank were 0.37 V off, where predicting no shift gives 0.29, though the three came out in the measured order. From the stack with no layer, which wasn't the check's zero, they were 0.20 V off. The measured values were interpolated or scaled from other doses, and the other elements and quantities are unchecked at this one. No measured shift was compared for Nb. Measured with Sc alone, in other stacks: −0.05 V for a whole film of its oxide, with fixed charge taken out (Adachi et al., ECS Transactions 11(4), 157, 2007).", "limits": "There is no silicon channel, gate metal or fixed charge, and the layer was put at the interface by hand. The potentials have no explicit long-range electrostatics. PET-MAD's energies favour large dipoles more than r²SCAN's do, so it probably exaggerates differences between layers. The slab's free faces can set its gap. The melt's height is fixed by an assumed volume for each oxide, which the added thickness mostly repeats.", "note": "This is one small glass. Its step scatters from glass to glass by 0.6 to 1.2 V, depending on the layer, so only the mean of many is a prediction. A state's shares are as the DFT code divides it among the atoms, and another division would give other shares.", "zero_of_the_shifts": "The blank only adds HfO₂ to HfO₂, which should shift nothing, yet its vacuum step lies 0.41 ± 0.05 V from that of the stack with no layer, for an unknown cause. So the zero of these shifts is unsure by about that much, and those from the blank were mostly more negative than the measured ones. This layer's mean shift is negative from the blank and positive from the stack with no layer, so the calculation doesn't show which way it moves a threshold.", "threshold_shift_of_all_cells_V": {"mean": -0.199, "standard_error": 0.065, "cells": 128, "mean_from_the_stack_with_no_layer": 0.211}, "r2SCAN": {"vacuum_step_hafnia_less_silica_eV": -1.894, "slab_gap_eV": 2.852, "highest_filled_state_shares": {"Si": 0.0, "O": 0.94, "Hf": 0.04, "Sc": 0.01, "Nb": 0.01}, "lowest_empty_state_shares": {"Si": 0.01, "O": 0.32, "Hf": 0.01, "Sc": 0.03, "Nb": 0.63}, "threshold_shift_V": -0.099, "largest_force_left_eV_per_angstrom": 0.085, "dopants": {"Nb": {"effective_coordination_number": 4.49, "oxygen_bond_angstrom": 1.895, "share_of_its_oxygens_on_Si": 0.27, "share_of_its_oxygens_on_Hf": 0.42}, "Sc": {"effective_coordination_number": 5.02, "oxygen_bond_angstrom": 2.074, "share_of_its_oxygens_on_Si": 0.25, "share_of_its_oxygens_on_Hf": 0.5}}, "Si_O_Si_bridges": 41, "oxygens_on_one_Si": 14, "O_O_bonds": 0}, "structure_from_the_learned_potentials": {"cell_angstrom": [10.5, 10.5, 31.0], "elements": "Si Si Si O O Si O Si O O O O O Si O Si O Si O O O Si O O Si O O O O O Si Si Si O Si Si O Si O O O O Si O Si O O O O O Si Si O O O Si Si O O O Si O O Si O O O O O O O O O O Hf O Hf Hf Hf O O Hf O O O O O O Hf Hf O Hf Hf O O Hf Hf O O Hf Hf Hf O O O Hf O Hf O Hf Hf O O O O O Hf O O Hf O O O O O O O O O O Hf O O O O O Hf O O Hf O O O Hf Sc O O O Nb O O O O O O O O Nb O Sc O Sc O O O Sc Nb O O Nb O Sc Sc O O Nb O Nb O O", "tags": "011111111000010101011101111100100011001111100111110000000001000010010111211122221121122112212122121221212111221211121122111121211211222121222221111111111111111111111111111111111111", "positions_angstrom": [[6.223, 4.49, 6.65], [5.845, 4.459, 9.685], [8.151, 2.644, 10.714], [4.86, 9.799, 15.407], [7.605, 7.086, 11.234], [1.302, 5.707, 10.923], [0.888, 4.987, 9.532], [10.158, 6.113, 13.412], [0.109, 8.917, 11.509], [4.187, 0.811, 5.999], [7.568, 8.087, 6.101], [6.368, 3.982, 8.178], [7.666, 4.291, 5.902], [4.626, 8.903, 16.828], [9.73, 7.758, 7.582], [3.558, 10.272, 14.459], [4.166, 2.169, 8.194], [7.991, 2.67, 13.832], [9.373, 4.705, 7.836], [7.394, 4.039, 14.451], [2.684, 2.188, 11.454], [3.32, 0.688, 11.572], [4.89, 8.663, 6.454], [1.218, 6.405, 16.441], [7.257, 7.127, 12.824], [5.718, 6.07, 9.986], [6.448, 9.16, 10.513], [8.41, 2.658, 12.298], [3.679, 10.112, 8.293], [10.27, 10.38, 7.31], [7.227, 10.279, 9.564], [9.988, 9.17, 8.324], [6.169, 7.696, 6.91], [6.127, 0.39, 8.475], [6.523, 7.526, 10.092], [3.521, 3.617, 11.49], [9.416, 6.224, 5.553], [9.2, 7.764, 6.048], [9.493, 3.146, 9.96], [2.442, 4.825, 11.632], [3.966, 0.458, 13.065], [6.763, 8.621, 13.277], [1.363, 8.784, 10.52], [8.571, 9.499, 9.001], [10.389, 3.931, 8.849], [6.114, 6.146, 13.299], [7.759, 1.11, 10.345], [6.972, 3.736, 10.579], [1.858, 7.215, 10.647], [10.482, 5.626, 11.913], [9.216, 4.729, 6.206], [3.746, 9.859, 6.673], [6.428, 7.874, 8.534], [5.076, 3.48, 6.044], [2.205, 9.547, 6.132], [0.645, 10.102, 5.977], [0.906, 2.618, 6.307], [0.977, 9.071, 8.944], [0.717, 1.18, 5.505], [4.398, 3.88, 10.142], [3.995, 2.358, 6.573], [5.842, 6.102, 6.612], [2.51, 2.918, 6.181], [4.596, 0.791, 8.956], [4.574, 0.814, 10.547], [0.59, 2.769, 7.927], [10.373, 3.712, 5.63], [2.457, 9.902, 11.061], [10.183, 8.895, 5.282], [10.189, 5.107, 14.675], [2.674, 8.956, 14.014], [0.85, 7.197, 13.717], [9.905, 4.67, 23.896], [3.028, 8.495, 16.584], [6.864, 6.742, 18.082], [8.21, 0.726, 22.088], [1.156, 0.535, 24.189], [6.405, 8.443, 25.286], [2.901, 3.196, 25.289], [6.405, 9.917, 23.897], [4.547, 0.794, 22.062], [1.558, 10.059, 16.937], [6.405, 1.944, 23.704], [1.206, 0.857, 21.964], [8.002, 8.514, 21.882], [4.653, 1.9, 25.662], [1.155, 1.905, 25.662], [9.755, 0.914, 20.089], [6.507, 1.914, 21.632], [9.905, 3.198, 25.289], [2.906, 9.92, 23.903], [9.774, 7.166, 21.562], [6.402, 3.195, 25.288], [4.562, 9.586, 18.274], [1.155, 7.153, 25.662], [9.908, 8.447, 25.29], [8.306, 9.859, 20.353], [2.905, 1.947, 23.703], [4.749, 4.037, 18.578], [4.655, 0.533, 24.188], [4.653, 5.781, 24.182], [9.54, 1.71, 18.158], [6.408, 7.193, 23.7], [4.664, 5.972, 22.029], [8.151, 1.9, 25.66], [9.772, 2.333, 21.531], [1.2, 6.351, 22.013], [4.526, 10.049, 20.239], [8.156, 7.15, 25.655], [1.154, 5.786, 24.186], [6.583, 7.181, 21.496], [1.151, 4.347, 25.715], [4.962, 3.319, 21.431], [2.968, 5.976, 20.056], [1.343, 1.165, 18.251], [4.653, 4.341, 25.71], [0.994, 4.682, 20.095], [0.962, 3.504, 21.793], [9.911, 1.949, 23.705], [2.906, 8.445, 25.288], [9.793, 3.895, 16.933], [3.45, 6.064, 14.768], [5.556, 7.6, 16.886], [7.366, 8.081, 19.519], [8.153, 4.342, 25.711], [8.148, 5.969, 22.067], [9.907, 9.92, 23.902], [10.175, 8.96, 20.794], [10.432, 0.912, 16.31], [6.404, 4.667, 23.896], [3.034, 7.322, 21.584], [5.159, 3.379, 15.711], [4.656, 7.148, 25.655], [2.904, 7.196, 23.702], [9.916, 7.199, 23.703], [0.454, 8.964, 15.648], [8.154, 5.782, 24.184], [2.617, 8.986, 20.616], [2.902, 4.669, 23.9], [8.155, 0.531, 24.189], [4.657, 9.59, 25.713], [8.153, 9.592, 25.714], [1.157, 9.595, 25.719], [2.785, 2.107, 21.673], [5.147, 4.709, 14.173], [1.783, 4.159, 18.002], [2.834, 3.504, 20.19], [9.105, 10.084, 13.683], [2.247, 7.33, 15.116], [1.712, 3.281, 15.211], [8.749, 10.256, 18.296], [4.931, 8.416, 21.341], [2.597, 0.674, 15.436], [7.672, 2.247, 17.555], [10.134, 6.08, 19.939], [3.079, 0.98, 20.001], [8.557, 6.87, 16.992], [5.932, 3.019, 17.296], [4.709, 1.69, 17.775], [0.411, 9.295, 13.38], [7.795, 9.375, 15.978], [9.399, 8.742, 17.116], [6.424, 0.419, 20.219], [6.047, 5.9, 19.846], [9.495, 2.492, 14.477], [8.422, 5.072, 15.894], [0.652, 1.736, 14.748], [4.454, 3.623, 12.787], [0.649, 9.064, 18.319], [7.445, 10.017, 14.344], [1.021, 0.744, 13.295], [3.001, 2.406, 18.472], [1.083, 10.195, 20.069], [10.204, 3.215, 19.545], [7.978, 3.148, 21.278], [0.935, 4.541, 16.398], [6.898, 4.883, 17.24], [4.51, 4.776, 20.298], [7.042, 1.413, 14.237], [8.694, 6.809, 13.583]]}, "structure_after_r2SCAN": {"cell_angstrom": [10.5, 10.5, 31.0], "elements": "Si Si Si O O Si O Si O O O O O Si O Si O Si O O O Si O O Si O O O O O Si Si Si O Si Si O Si O O O O Si O Si O O O O O Si Si O O O Si Si O O O Si O O Si O O O O O O O O O O Hf O Hf Hf Hf O O Hf O O O O O O Hf Hf O Hf Hf O O Hf Hf O O Hf Hf Hf O O O Hf O Hf O Hf Hf O O O O O Hf O O Hf O O O O O O O O O O Hf O O O O O Hf O O Hf O O O Hf Sc O O O Nb O O O O O O O O Nb O Sc O Sc O O O Sc Nb O O Nb O Sc Sc O O Nb O Nb O O", "tags": "011111111000010101011101111100100011001111100111110000000001000010010111211122221121122112212122121221212111221211121122111121211211222121222221111111111111111111111111111111111111", "positions_angstrom": [[6.223, 4.49, 6.65], [5.914, 4.461, 9.698], [8.194, 2.625, 10.723], [5.096, 9.82, 15.443], [7.746, 7.132, 11.187], [1.395, 5.702, 10.895], [0.914, 4.971, 9.532], [10.383, 6.152, 13.442], [0.194, 8.9, 11.55], [4.187, 0.811, 5.999], [7.568, 8.087, 6.101], [6.368, 3.982, 8.178], [7.666, 4.291, 5.902], [4.871, 8.916, 16.863], [9.73, 7.758, 7.582], [3.788, 10.283, 14.483], [4.166, 2.169, 8.194], [8.202, 2.659, 13.871], [9.373, 4.705, 7.836], [7.634, 4.042, 14.486], [2.805, 2.216, 11.558], [3.399, 0.691, 11.617], [4.89, 8.663, 6.454], [1.507, 6.381, 16.438], [7.516, 7.213, 12.801], [5.807, 6.067, 10.033], [6.46, 9.153, 10.514], [8.454, 2.601, 12.307], [3.679, 10.112, 8.293], [10.27, 10.38, 7.31], [7.227, 10.281, 9.563], [9.988, 9.17, 8.324], [6.169, 7.696, 6.91], [6.127, 0.39, 8.475], [6.594, 7.53, 10.09], [3.641, 3.646, 11.526], [9.416, 6.224, 5.553], [9.2, 7.764, 6.048], [9.533, 3.129, 9.972], [2.563, 4.855, 11.598], [4.147, 0.455, 13.068], [7.025, 8.712, 13.25], [1.414, 8.791, 10.514], [8.571, 9.499, 9.001], [10.389, 3.931, 8.849], [6.436, 6.205, 13.366], [7.771, 1.107, 10.341], [7.05, 3.746, 10.583], [1.917, 7.22, 10.6], [10.633, 5.609, 11.95], [9.216, 4.729, 6.206], [3.746, 9.859, 6.673], [6.428, 7.874, 8.534], [5.076, 3.48, 6.044], [2.205, 9.547, 6.132], [0.645, 10.102, 5.977], [0.906, 2.618, 6.307], [0.977, 9.071, 8.944], [0.717, 1.18, 5.505], [4.483, 3.857, 10.152], [3.995, 2.358, 6.573], [5.842, 6.102, 6.612], [2.51, 2.918, 6.181], [4.596, 0.791, 8.956], [4.608, 0.81, 10.544], [0.59, 2.769, 7.927], [10.373, 3.712, 5.63], [2.508, 9.91, 11.101], [10.183, 8.895, 5.282], [10.37, 5.168, 14.726], [2.919, 8.955, 14.051], [1.139, 7.175, 13.726], [10.17, 4.614, 23.946], [3.278, 8.495, 16.606], [7.083, 6.717, 18.11], [8.482, 0.663, 22.137], [1.421, 0.479, 24.24], [6.67, 8.388, 25.336], [3.166, 3.141, 25.339], [6.67, 9.862, 23.947], [4.806, 0.73, 22.115], [1.782, 10.039, 16.952], [6.67, 1.889, 23.754], [1.458, 0.799, 22.014], [8.258, 8.46, 21.919], [4.918, 1.845, 25.712], [1.42, 1.85, 25.712], [10.014, 0.855, 20.123], [6.773, 1.855, 21.685], [10.17, 3.143, 25.339], [3.171, 9.864, 23.953], [10.038, 7.112, 21.607], [6.667, 3.14, 25.338], [4.794, 9.579, 18.318], [1.42, 7.098, 25.712], [10.173, 8.392, 25.341], [8.559, 9.803, 20.388], [3.17, 1.892, 23.753], [4.991, 3.989, 18.596], [4.92, 0.478, 24.238], [4.918, 5.726, 24.232], [9.784, 1.688, 18.191], [6.673, 7.138, 23.75], [4.917, 5.897, 22.074], [8.416, 1.845, 25.71], [10.034, 2.257, 21.581], [1.465, 6.286, 22.064], [4.779, 10.0, 20.304], [8.421, 7.095, 25.705], [1.419, 5.731, 24.236], [6.848, 7.12, 21.536], [1.416, 4.292, 25.765], [5.245, 3.254, 21.43], [3.236, 5.933, 20.089], [1.6, 1.113, 18.292], [4.918, 4.286, 25.76], [1.244, 4.622, 20.142], [1.219, 3.439, 21.843], [10.176, 1.894, 23.755], [3.171, 8.39, 25.339], [10.043, 3.866, 16.965], [3.781, 6.092, 14.789], [5.79, 7.604, 16.922], [7.624, 8.035, 19.553], [8.418, 4.287, 25.761], [8.41, 5.919, 22.111], [10.172, 9.864, 23.952], [10.427, 8.897, 20.815], [10.679, 0.94, 16.337], [6.669, 4.612, 23.947], [3.297, 7.259, 21.626], [5.373, 3.375, 15.709], [4.921, 7.093, 25.705], [3.169, 7.141, 23.752], [10.18, 7.144, 23.753], [0.673, 8.951, 15.677], [8.419, 5.726, 24.234], [2.874, 8.943, 20.694], [3.167, 4.614, 23.95], [8.42, 0.476, 24.239], [4.922, 9.535, 25.764], [8.418, 9.536, 25.764], [1.422, 9.54, 25.769], [3.032, 2.052, 21.718], [5.443, 4.731, 14.17], [2.019, 4.122, 18.039], [3.085, 3.462, 20.244], [9.373, 10.155, 13.814], [2.54, 7.317, 15.126], [1.927, 3.288, 15.208], [9.017, 10.222, 18.321], [5.19, 8.344, 21.373], [2.827, 0.673, 15.473], [7.916, 2.247, 17.606], [10.396, 6.031, 19.988], [3.34, 0.94, 20.05], [8.789, 6.824, 17.046], [6.158, 2.994, 17.282], [4.952, 1.659, 17.779], [0.62, 9.266, 13.404], [8.007, 9.305, 16.034], [9.637, 8.691, 17.147], [6.68, 0.366, 20.273], [6.295, 5.857, 19.873], [9.749, 2.522, 14.415], [8.656, 5.036, 15.968], [0.88, 1.73, 14.754], [4.607, 3.727, 12.797], [0.92, 9.015, 18.34], [7.697, 10.025, 14.424], [1.287, 0.704, 13.335], [3.253, 2.357, 18.513], [1.334, 10.132, 20.093], [10.451, 3.163, 19.597], [8.245, 3.086, 21.348], [1.186, 4.524, 16.431], [7.091, 4.869, 17.26], [4.766, 4.723, 20.319], [7.286, 1.419, 14.396], [8.986, 6.979, 13.523]]}, "run_times": ["melt and quench of 2 cells with the learned potential PET-MAD, 64 runs (180 atoms): 2,268 to 5,567 s each on 4 vCPUs (AMD EPYC, Intel Xeon).", "r²SCAN relaxation, 128 runs (180 atoms): 93 to 1,139 s each on 16 vCPUs (AMD EPYC, Intel Xeon).", "HSE06 single point, 4 runs (180 atoms): 490 to 1,133 s each on 16 vCPUs (AMD EPYC, Intel Xeon)."]}